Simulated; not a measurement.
{"formula": "SrZnSbF", "space_group": "P4/nmm", "property": "relaxed structure and formation energy", "method": {"name": "r²SCAN", "program": "dft", "known_error": "On compounds other than oxides and halides in our tests, it missed measured formation enthalpies by 0.06 eV per atom and volumes by 1.6% on average. Its competing phases and elements may have used any of our builds. Put on one zero, their energies agreed within 0.13 meV per atom in nine of ten, but about one magnetic run in fifty ended in another state."}, "notes": ["A learned potential took the relaxation's first steps, and DFT finished it. No distortion of lower symmetry was looked for, except any that an order of spins or orbitals brings, so the crystal may be unstable against one.", "The hull is built from a list of measured and predicted phases of these elements, in the same method. Most of those were relaxed by a learned potential and then loosely by DFT, which in a few left the potential's cell as it was.", "The formation energy is relative to fcc Sr (ferromagnetic in r²SCAN, unlike the real metal; the moments lower that metal by about 8 meV per Sr atom), hcp Zn, rhombohedral Sb and F₂ molecules.", "Our list of phases has no other structure of this formula, so none was compared.", "With spin–orbit coupling a gap in r²SCAN is usually too narrow, so it needn't be nearer the real one than the gap without."], "caution": "Some of these results are doubtful; see the notes after them.", "structure": {"origin_choice": 2, "cell": {"a": 4.296, "c": 9.467}, "sites": [["Sr", "2c", 0.25, 0.25, 0.3619], ["Zn", "2a", 0.75, 0.25, 0], ["Sb", "2c", 0.25, 0.25, 0.8227], ["F", "2b", 0.75, 0.25, 0.5]], "relaxed_in": "r²SCAN", "before_relaxation": {"source": "a calculated one from the Materials Project", "space_group": "P4/nmm", "origin_choice": 2, "cell": {"a": 4.355, "c": 9.476}, "sites": [["Sr", "2c", 0.25, 0.25, 0.3601], ["Zn", "2a", 0.75, 0.25, 0], ["Sb", "2c", 0.25, 0.25, 0.821], ["F", "2b", 0.75, 0.25, 0.5]]}}, "values": {"formation_energy_eV_per_atom": -1.979, "energy_above_hull_meV_per_atom": 0, "cohesive_energy_eV_per_atom": 3.65, "band_gap_eV": 0.17, "gap_is_direct": true, "least_direct_gap_eV": 0.17, "density_g_per_cm3": 5.58, "volume_Å3_per_atom": 21.84, "magnetic_order": "none", "formation_energy_with_spin_orbit_eV_per_atom": -1.978, "band_gap_with_spin_orbit_eV": 0.0, "states_at_fermi_level_with_spin_orbit_per_eV_per_atom": 0.01, "dimensions_of_bonding": 3, "is_polar": false, "nearest_neighbours_Å": {"Sr–F": 2.51, "Zn–Sb": 2.73}, "neighbours": {"Sr": "4 F at 2.51 Å and 4 Sb at 3.50 Å", "Zn": "4 Sb at 2.73 Å and 4 Zn at 3.04 Å", "Sb": "4 Zn at 2.73 Å and 4 Sr at 3.50 Å", "F": "4 Sr at 2.51 Å [FSr₄ tetrahedron, angles 106 to 117°]"}, "lowest_mixture_of_other_formulas": [{"formula": "SrZn2Sb2", "space_group": "P-3m1", "share_of_atoms": 0.625, "formation_energy_eV_per_atom": -0.607, "structure_is_from": "the Materials Project"}, {"formula": "SrF2", "space_group": "Fm-3m", "share_of_atoms": 0.375, "formation_energy_eV_per_atom": -4.24, "structure_is_from": "the Materials Project"}], "energy_above_that_mixture_meV_per_atom": -9}, "notes_on_the_results": {"notes": ["The values with spin–orbit coupling rest on a further run, with no atom moved. All the others leave it out. The states at the Fermi level that it has with the coupling are averaged over about 0.1 eV, and the mesh of k-points doesn't resolve so few.", "With a gap as narrow as this crystal's, r²SCAN can put the wrong valley lowest, as it does in Ge.", "Through its 4 F, Sr shares edges with 4 Sr, and corners with 4 Sr (Sr–F–Sr 117°). That count leaves out Zn and Sb.", "The relaxed crystal is itself among the listed phases, one from the Materials Project, and the Materials Project or the COD lists a sample in its space group.", "No moments survive from a start with parallel spins.", "The band gap is direct, at Γ.", "With spin–orbit coupling any gap is at most 0.02 eV.", "In r²SCAN, a gap as narrow as this crystal's is often half the real one, or less."]}, "run_times": {"relaxation_and_ground_state": ["r²SCAN single point, 6 runs (8 atoms): from 6 s (64 k-points, light settings) to 15 s (256 k-points) on 4 vCPUs, summing to 57 s.", "r²SCAN relaxation (8 atoms, 100 k-points, 5 steps): 12 s on 4 vCPUs (AMD EPYC).", "r²SCAN single point with band energies, 3 runs (8 atoms, 128 k-points): from 8 s (bands at 3 k-points) to 15 s (bands at 91 k-points) on 4 vCPUs, summing to 32 s.", "r²SCAN+SOC single point with band energies (8 atoms, 64 k-points, bands at 8 k-points): 17 s on 4 vCPUs (AMD EPYC).", "r²SCAN+SOC single point with density of states (8 atoms, 147 k-points, 1,176-point k-mesh for the density of states): 54 s on 16 vCPUs (AMD EPYC).", "Together these used 22 vCPU-minutes."]}}